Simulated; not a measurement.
{"material": "amorphous Hf₄₉Ti₂₉Al₂₂ oxide", "nominal_atomic_percent": {"Al": 7.61, "Hf": 16.96, "O": 65.4, "Ti": 10.03}, "how_its_cells_were_made": "The learned potential PET-MAD-S 1.6 cooled 6 melts of about 100 atoms (starting temperature 4100 to 4500 K) at 90 to 98 K/ps, with its pressure corrected to DFT's, to 45% of their starting temperature, and then to 300 K in a few ps. VASP, in r²SCAN+rVV10 without spin, then relaxed each glass's atoms and volume at 0 K. Springs kept the hot anions from pairing. So fast a quench leaves more disorder than a real glass has, and the composition may really crystallise or unmix.", "cell": "Number 5 of 6. One cell's values scatter about the glass's.", "atoms_in_the_cell": {"Al": 8, "Hf": 17, "O": 66, "Ti": 10}, "structure": {"method": "A learned potential's quench, last relaxed in r²SCAN+rVV10 by our DFT code.", "cubic_cell_side_angstrom": 10.631, "positions_angstrom": {"Al": [[8.66, 0.3, 4.31], [2.68, 8.31, 5.17], [3.97, 5.01, 10.4], [2.57, 1.2, 10.1], [7.29, 6.36, 6.04], [5.03, 0.11, 8.02], [6.94, 8.65, 8.63], [2.39, 10.42, 3.6]], "Hf": [[4.69, 6.99, 7.2], [2.22, 4.28, 8.3], [9.82, 7.43, 5.07], [0.42, 1.1, 1.66], [5.31, 10.43, 1.93], [4.24, 4.93, 4.8], [2.16, 0.49, 7.05], [10.04, 10.06, 9.59], [7.88, 1.47, 1.61], [3.63, 2.4, 2.06], [8.21, 4.15, 9.65], [7.66, 1.41, 7.46], [1.37, 3.02, 4.81], [6.37, 4.25, 1.83], [8.72, 7.14, 0.15], [1.38, 6.0, 3.25], [4.23, 7.32, 2.56]], "O": [[10.49, 7.54, 7.02], [7.23, 10.53, 3.24], [7.9, 3.45, 2.83], [5.74, 1.94, 7.95], [3.53, 3.14, 3.97], [3.33, 5.63, 3.07], [10.05, 3.31, 4.55], [1.95, 4.92, 4.96], [4.6, 6.39, 0.77], [6.8, 10.33, 8.11], [10.34, 3.67, 9.56], [6.54, 7.8, 10.19], [3.45, 0.45, 8.73], [4.02, 3.64, 9.08], [8.63, 3.19, 7.79], [8.94, 5.79, 6.19], [2.57, 8.24, 9.75], [10.2, 5.65, 0.83], [7.97, 1.09, 5.65], [0.07, 8.27, 10.6], [1.23, 0.05, 10.53], [5.89, 8.48, 2.73], [5.39, 3.1, 5.67], [7.54, 5.44, 0.59], [2.85, 2.25, 6.16], [4.96, 8.79, 8.44], [3.65, 4.89, 6.95], [9.19, 9.27, 4.51], [4.37, 0.23, 6.34], [9.93, 2.93, 1.4], [5.72, 5.36, 3.33], [6.75, 7.52, 7.25], [4.24, 6.29, 9.03], [8.64, 8.68, 9.26], [0.51, 4.1, 7.06], [9.03, 5.99, 9.0], [1.0, 4.14, 2.59], [4.48, 3.89, 1.03], [1.27, 6.11, 8.36], [6.53, 4.55, 8.61], [2.18, 4.81, 10.33], [9.5, 1.06, 3.02], [2.03, 7.29, 1.78], [3.82, 0.82, 0.8], [1.15, 7.54, 4.62], [9.94, 5.93, 3.63], [4.05, 0.67, 3.51], [1.31, 9.91, 2.26], [7.67, 7.28, 4.6], [8.57, 8.06, 1.9], [0.48, 1.59, 6.35], [2.02, 10.05, 5.32], [3.31, 8.84, 3.58], [9.39, 0.47, 0.53], [0.89, 9.77, 8.08], [1.65, 1.51, 3.36], [7.39, 2.83, 0.2], [1.61, 2.15, 8.64], [6.69, 0.11, 0.68], [2.83, 8.11, 7.0], [4.11, 8.89, 1.01], [4.07, 7.05, 5.19], [9.43, 0.89, 8.36], [5.83, 5.46, 6.21], [5.76, 2.1, 2.28], [1.89, 2.39, 0.76]], "Ti": [[7.62, 8.6, 3.28], [10.46, 2.48, 7.85], [1.68, 8.73, 0.76], [0.56, 4.18, 0.55], [5.27, 3.76, 7.66], [10.16, 5.76, 7.61], [4.68, 7.86, 10.17], [1.53, 8.0, 8.24], [4.37, 1.72, 5.17], [9.63, 4.08, 3.05]]}}, "density": {"method": "The volume that VASP's r²SCAN+rVV10 gave after the learned potential's quench.", "known_error": "It was 4% from the measured density (root mean square) in 45 oxide glasses and dense films.", "g_per_cm3": 6.61}, "thermal_conductivity": {"method": "Calculated by the harmonic theory of Allen and Feldman, in r²SCAN+rVV10 without spin, by our plane-wave PAW DFT code. That relaxed the cell's atoms again at its volume, to 0.003 eV/Å, and found its force constants by perturbation theory, at 500 eV and Γ. They were interpolated to 4×4×4 wavevectors, with the long-ranged forces of the Born charges. A mode's diffusivity sums its couplings to the others by the heat flux, and we gave that sum's delta function a Gaussian's standard deviation of 1.3 meV, which is four spacings of the lower half of the modes. The modes have Bose–Einstein statistics, and the structure is frozen at every temperature. Anharmonicity, the long free paths of sound waves, any electrons' heat and a film's interfaces are left out.", "known_error": "It usually reads low, and it failed its check on films. For about 55 bulk oxide glasses at room temperature, it gave a median 0.8 of the measured value, and 0.65 to 1.1 for eight in ten. About a quarter of those were measured as diffusivities, which we multiplied by our own heat capacities. For 19 oxide and nitride films the median was 0.8 too, but that range was 0.5 to 1.6, and it predicted the changes between one laboratory's films no better than assuming none. In–Zn and In–Ga–Zn oxides read 0.45 to 0.75, and no oxide of Hf or Zr could be checked. Other temperatures are nearly unchecked, and the cold values can be much lower still, as Si₃N₄'s was at 100 K.", "at_300_k_w_per_m_k": 0.835, "along_x_y_and_z_at_300_k_w_per_m_k": [0.846, 0.813, 0.845], "by_temperature_w_per_m_k": {"100 K": 0.353, "150 K": 0.521, "200 K": 0.656, "250 K": 0.759, "300 K": 0.835, "400 K": 0.933, "500 K": 0.989, "600 K": 1.02}}, "dielectric_response": {"method": "Perturbation theory in r²SCAN+rVV10 by our DFT code, on a shifted 2×2×2 mesh, with the ions' part from the harmonic modes at Γ. One soft mode can dominate that part in a cell.", "known_error": "These weren't themselves checked against measurements. In 356 oxide cells both constants were a median 2% above those of a method in VASP, whose static constant erred by about 25% against measured oxides. That one was 1.6 to 1.8 times too high for five of nine films with much La or Zr, and only 0.4 to 0.6 of the four highest measured constants, those of Nb₂O₅, SrTa₂O₆, LaLuO₃ and a bismuth borate.", "electronic_dielectric_constant": 4.23, "static_dielectric_constant": 18.4, "mean_born_charges_e": {"Al": 3.17, "Hf": 4.93, "O": -2.35, "Ti": 4.57}}, "run_times": ["r²SCAN+rVV10 relaxation, perturbation theory with a field and Allen–Feldman sums in our DFT code (101 atoms): 843 s on 16 vCPUs (AMD EPYC)."]}